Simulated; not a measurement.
{"series": "Substitutes for Al, and its vacancy, at the 90° Shockley partial (As core; double period) in AlAs", "what_changes": "the defect", "about": "These values are gathered from the members' own records, and the series may have further members that aren't given here. A pair of members is compared in the methods that have both. The methods disagree on it if two put it in opposite orders, each by more than any stated margin, and it's otherwise too close to tell if one is within that margin. Signs are counted likewise. A percentage is null where the mean size is within the margin. Agreement between methods doesn't show that they're right.", "quantities": [{"quantity": "the binding energy at the best place found, with the Fermi level at mid-gap unless a note says otherwise, in eV (positive for attraction)", "methods_and_checks": ["Plane-wave PAW DFT, on periodic arrays of dislocations 1 to 4 nm apart. r²SCAN relaxed the structures, and the other methods are single points. This kind of calculation missed its small check against measurements. In Si, r²SCAN binds neutral O 44% and neutral B 90% more strongly than measured, and neutral Au 53% more weakly, though measurements average over sites. A weaker check of sites, mostly against images of nitride alloys, passed with 9 of 10: in eight cases in GaN, AlN and diamond (four from one experiment) r²SCAN puts the solute on the observed side of the core, as its size alone would, and in GaN it picks the dislocation that gathers more Al, but not the one that gathers more Mg. Binding energies in other hosts, and the charge levels, are unchecked."], "members": [{"member": "vacancy", "note": "Its charge is −1 at the core and −2 in the perfect crystal. Its record lists doubts.", "r²SCAN": 1.97, "HSE06": 2.19, "dielectric-dependent r²SCAN hybrid": 2.07}, {"member": "Be", "note": "Its charge is −1 at the core and −1 in the perfect crystal. Its record lists doubts."}, {"member": "B", "r²SCAN": 0.46, "HSE06": 0.47, "dielectric-dependent r²SCAN hybrid": 0.48}, {"member": "C", "note": "Its charge is −1 at the core and 0 in the perfect crystal. The guest has left its site and is bonded to Al, as when it changes places with a neighbour, both at the core and in the perfect crystal. Its record lists doubts.", "HSE06": 1.61, "dielectric-dependent r²SCAN hybrid": 1.67}, {"member": "Mg", "note": "Its charge is −1 at the core and −1 in the perfect crystal. Its record lists doubts.", "r²SCAN": 0.8}, {"member": "Si", "note": "Its charge is −1 at the core and +1 in the perfect crystal. Its record lists doubts."}, {"member": "P", "note": "Its charge is −2 at the core and +1 in the perfect crystal. The guest has left its site and is bonded to Al, as when it changes places with a neighbour, both at the core and in the perfect crystal. Its record lists doubts."}, {"member": "Ti", "note": "Its charge is −2 at the core and 0 in the perfect crystal. Its record lists doubts."}, {"member": "Cr", "note": "Its charge is −1 at the core and −1 in the perfect crystal. Its record lists doubts.", "HSE06": 1.32, "dielectric-dependent r²SCAN hybrid": 1.34}, {"member": "Mn", "note": "Its charge is −1 at the core and −1 in the perfect crystal. Its record lists doubts."}, {"member": "Fe", "note": "Its charge is −1 at the core and −1 in the perfect crystal. Its record lists doubts.", "r²SCAN": 0.9}, {"member": "Ni", "note": "Its charge is −1 at the core and −1 in the perfect crystal. Its record lists doubts.", "r²SCAN": 0.96, "HSE06": 0.95, "dielectric-dependent r²SCAN hybrid": 0.95}, {"member": "Cu", "note": "Its charge is −2 at the core and −1 in the perfect crystal. Its record lists doubts."}, {"member": "Zn", "note": "Its charge is −1 at the core and −1 in the perfect crystal. Its record lists doubts."}, {"member": "Ga", "r²SCAN": 0.04, "HSE06": 0.03, "dielectric-dependent r²SCAN hybrid": 0.04}, {"member": "Ge", "note": "Its charge is −1 at the core and +1 in the perfect crystal. Its record lists doubts."}, {"member": "As", "note": "Its charge is −2 at the core and +1 in the perfect crystal. Its record lists doubts."}, {"member": "Cd", "note": "Its charge is −1 at the core and −1 in the perfect crystal. Its record lists doubts.", "r²SCAN": 0.8}, {"member": "In", "note": "Its record lists doubts."}, {"member": "Sn", "note": "Its charge is −1 at the core and +1 in the perfect crystal. Its record lists doubts."}, {"member": "Au", "note": "Its charge is −1 at the core and −1 in the perfect crystal. Its record lists doubts."}]}]}